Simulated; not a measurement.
{"formula": "Ti5NbCo4", "space_group": "P4/mmm", "property": "optical response and colour of a metal", "method": {"name": "r²SCAN", "program": "dft", "known_error": "In our tests on 21 metals, its reflectance near 633 nm missed the measured one by 4 percentage points in the median, but by 19 to 28 in copper, TiN and AuAl₂, and in an earlier test by 38 in VN."}, "notes": ["The spectrum is that of independent particles, without local fields or spin–orbit coupling. The free electrons' damping isn't calculated, but taken as 0.1 eV. The transitions between bands are smeared by 0.1 eV, and their lifetimes, which would smooth peaks and dips, are left out.", "A reflectance is a flat surface's at normal incidence, and the colour is that of its mirror reflection in daylight. They and ε are means over polarisations. The film is free-standing and has that mean ε, and the sunlight is AM1.5G. The sphere is far smaller than the wavelength, and a value for a range is a mean over photon energy. The dip is the lowest clear local minimum from 390 to 750 nm, and its place is only rough.", "These are the figures of the magnetic order that is given, and can change much with that order. The plasma energy and colour can be far off if the moments are false.", "The lowest plasmon is taken as the first energy at which ε₁ rises through zero with an ε₂ under 2, or under 5 if that zero is sharp. The strongest peak of energy loss can lie far higher. Over 8 eV ε₁ often grazes zero, so the plasmon can be many eV wide, and another zero could have counted. Its energy hasn't been tested against measurement.", "The remaining notes are on the crystal's structure and ground state.", "r²SCAN puts the magnetic metals Cr, Fe and Co too low in energy beside many of their compounds, so one that has been made can seem unstable, most of all where that element is among its competing phases.", "r²SCAN can give a metal moments that are too large, or that the real one lacks, and can choose the wrong order."], "values": {"unscreened_plasma_energy_of_free_electrons_eV": 3.69, "least_unscreened_plasma_energy_over_polarisations_eV": 2.84, "polarisation_of_plasmon_and_onset": "across c", "lowest_plasmon_eV": 16.52, "interband_onset_eV": null, "reflectance_percent": {"450 nm": 54, "550 nm": 50, "633 nm": 50, "650 nm": 51}, "permittivity_at_633_nm": {"ε1": 7.3, "ε2": 21}, "dip_in_reflectance": {"wavelength_nm": 560, "reflectance_percent": 50}, "interband_ε2": {"0.5 eV": 70, "0.75 eV": 46, "1 eV": 29, "1.25 eV": 24, "1.5 eV": 22, "2 eV": 21, "3 eV": 25, "5 eV": 9.2}, "colour_CIELAB": {"L*": 76, "a*": 2, "b*": -4, "C*": 4}, "sunlight_absorbed_by_an_opaque_piece_percent": 44, "daylight_through_a_10_nm_film_percent": 21, "width_of_hyperbolic_range_eV": 0.0, "absorption_of_a_small_sphere_in_water_um2_per_um3": {"400 to 700 nm": 9.4, "700 to 1350 nm": 5.4}, "mean_interband_ε2_from_800_to_2500_nm": 35}, "structure": {"cell": {"a": 2.984, "c": 15.948}, "sites": [["Ti", "1a", 0, 0, 0], ["Ti", "2g", 0, 0, 0.1874], ["Ti", "2g", 0, 0, 0.3752], ["Nb", "1d", 0.5, 0.5, 0.5], ["Co", "2h", 0.5, 0.5, 0.0936], ["Co", "2h", 0.5, 0.5, 0.2824]], "relaxed_in": "r²SCAN", "starting_structure": "a calculated one from the Alexandria database"}, "ground_state": {"method": "r²SCAN", "program": "dft", "energy_above_hull_meV_per_atom": 18, "magnetic_order": "ferromagnetic"}, "notes_on_the_results": {"notes": ["The free electrons' plasma energy is 3.69 eV (4.1 across c and 2.8 along c). The plasmon is given for light polarised across c, where the crystal conducts best. That polarisation's ε₁ first rises through zero at 1.33 eV, but with an ε₂ of 22 that is too damped to count as a plasmon. The lowest zero that is sharp, or has little loss, is the plasmon at 16.52 eV.", "Up to 8 eV, the mean ε₂ of the transitions between bands has a local peak of 26 at 2.9 eV. For light polarised across c, the ε₂ of the transitions between bands is already over 1 at 0.3 eV, the lowest energy that is looked at, so no onset is given. A clear window, in which it stays under 1 just above the plasmon, is looked for only where the plasmon lies under 5 eV.", "The absorption of a small sphere of it in water has no strong, clear peak between 0.5 and 5 eV, but rises to 53 μm² per μm³ by 5 eV. The sphere's plasmon needs ε₁ near −3.5 and a small ε₂.", "From 1.01 eV to 1.32 eV, ε₁ is negative for one polarisation and positive for another. But to count as hyperbolic it has to be larger in size than ε₂ in both, and no such range is 0.05 eV wide. Within that stretch it comes nearest at 1.13 eV, where ε is −5.6 + 27i across c and 5.4 + 26i along c."]}, "run_times": {"this_property": ["r²SCAN single point with independent-particle optics (10 atoms, 676 k-points, 338-point k-mesh for the optics, 171 bands, k·p interpolation between the k-points, spin-polarised): 80 s on 16 vCPUs (AMD EPYC)."]}}